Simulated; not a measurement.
{"formula": "SnB2O3F2", "space_group": "P31m", "property": "point defect", "of": {"defect": "interstitial O"}, "method": {"name": "r²SCAN+rVV10 supercell at one k-point, searched from several starting structures in PBEsol, corrected for its size, and set against HSE06's band edges", "program": "VASP 6.6.1, with our DFT code for the band edges and the permittivity, and pydefect 0.10.1 for the correction"}, "notes": ["Charges from 0 to −2 were calculated, in a supercell of 96 atoms whose images lie 10.1 Å apart. There, at one mean-value k-point, away from Γ, VASP relaxed twelve defect structures with PBEsol, and then, with r²SCAN+rVV10, the best at each charge that the defect held. A relaxation stops, often at its first step in the second functional, once it is predicted to gain under 4 meV more in the first or 8 meV in the second, and that gain is counted. One that runs out of steps may have up to 50 meV left. The size correction (after Kumagai and Oba) uses a static permittivity of 8.9 to 12.7 by axis.", "The remaining notes are on the crystal's structure and ground state.", "The gap in r²SCAN+rVV10 is typically 20 to 30% too narrow, by our tests."], "values": {"host_band_gap_eV": 5.8, "stable_charges": [0, -1, -2], "further_charges_may_be_stable": true, "transition_levels": [{"charges": "0/-1", "above_valence_band_eV": 3.02, "below_conduction_band_eV": 2.79}, {"charges": "-1/-2", "above_valence_band_eV": 3.86, "below_conduction_band_eV": 1.94}], "formation_energy_with_fermi_level_at_valence_band_top_eV": {"0": 2.13, "-1": 5.14, "-2": 9.0}, "formation_energy_with_fermi_level_in_mid_gap_eV": 2.13, "growth_for_these_energies": {"favours_the_defect": "most", "chemical_potentials_from_elements_at_0_K_eV": {"O": -2.1}, "in_equilibrium_with": ["solid SnO₂ from the Materials Project", "solid BOF from our own calculations"]}, "opposite_growth": {"chemical_potentials_from_elements_at_0_K_eV": {"O": -3.76}, "in_equilibrium_with": ["elemental Sn", "solid BOF from our own calculations"], "adds_to_formation_energy_eV": 1.66}, "unpaired_electrons": {"0": 0, "-1": 1, "-2": 0}, "capture_of_a_carrier": {"charge_before": -1, "captures": "hole", "zero_phonon_line_eV": 3.01, "relaxation_energy_eV": 1.91, "mean_phonon_energy_meV": 53, "huang_rhys_factor": 36.0, "classical_barrier_to_nonradiative_capture_eV": 0.16, "emission_peak_if_radiative_eV": 1.1, "emission_width_at_300_K_eV": 0.85}}, "structure": {"cell": {"a": 4.497, "c": 4.67}, "sites": [["Sn", "1a", 0, 0, 0], ["B", "2b", "1/3", "2/3", 0.4104], ["O", "3c", 0.3924, 0, 0.3059], ["F", "2b", "1/3", "2/3", 0.7148]], "relaxed_in": "r²SCAN+rVV10", "starting_structure": "a calculated one from the Open Quantum Materials Database"}, "ground_state": {"method": "r²SCAN+rVV10", "program": "our DFT code", "energy_above_hull_meV_per_atom": 0, "magnetic_order": "none"}, "notes_on_the_results": {"notes": ["Aligned by the mean electrostatic potential, HSE06's valence-band top lies 0.50 eV below r²SCAN+rVV10's, and its conduction-band bottom 0.32 eV above r²SCAN+rVV10's, whose gap is 4.99 eV with the supercell's settings. These values leave out spin–orbit coupling, which narrows the ground state's gap by 0.05 eV. Unless it is said below, a deep level stays put while those edges move, so its depth changes by that edge's shift.", "At a charge of −2, it has 2 Sn at 1.95 to 2.04 Å. At a charge of −1, with one unpaired electron and 49% of the atoms' spin on one Sn, it has 1 B at 1.43 Å and 1 Sn at 2.10 Å, and one F atom has moved 2.9 Å away from it. At a charge of 0, it has 1 B at 1.45 Å and 1 Sn at 1.99 Å, and one F atom has moved 3.0 Å away from it.", "From its element at 0 K, whatever else that would form, it costs 2.10 eV less.", "At a charge of −1 the defect can capture a hole from the valence-band top, which frees 3.01 eV. The atoms then move, by 6.6 amu^½ Å in mass-weighted distance, and give 1.91 eV to phonons, so the emission peaks at 1.10 eV. Of that relaxation, 0.37 eV is the correction for the cell's size, mostly for the ions' polarisation beyond it. The motion and its forces are only those within the cell. By the forces that set off that motion, the phonons' mean energy is 53 meV, and so the Huang–Rhys factor is 36. That makes the band 0.75 eV wide at half its height in the cold, and 0.85 eV at 300 K. The two states' parabolas cross 0.16 eV up, which is the classical barrier to capture without light. Any error in HSE06's gap passes into these energies. Stiff modes rule the phonons' mean energy, so the Huang–Rhys factor is a lower bound. The hole is taken from its band's edge, though by this method it first traps itself in this crystal, by 0.83 eV, which would lower the zero-phonon line by as much. In our tests in GaN, this method's emission peaks were 0.15 to 0.9 eV too low.", "No run was made at a positive charge, since the search stops where PBEsol shows no level of the defect's own for more holes, so such a state isn't ruled out.", "F₂ and O₂ are taken as no richer than at 1000 K and 1 bar, and all else is at 0 K. With the Fermi level less than 1.30 eV below the conduction-band bottom its energy is below zero, so it would form until it had pushed the Fermi level back.", "Each charge's spin was chosen at a k-point that splits degenerate levels, and in PBEsol unless another came close there, so a higher one may be the true one. Only its likeliest places were calculated, so a lower one may have been missed. At a charge of −1 and 0 it has pushed one F so far that it may have taken that atom's site, and left that atom as the interstitial. The two may then cost less apart. Only the nearest neighbours are listed, so longer bonds may be left out. HSE06 often makes so wide a gap too narrow, by a few tenths of an eV or, in the widest, by over 2 eV, so levels may lie further from one edge or both than is given, and one just inside the true gap may be missed. The edges' error also passes into the formation energies of charged states, and of those with a shallow or localised carrier."], "on_the_method": {"known_error": "This sort of defect wasn't checked systematically, but donors' levels deeper than 0.1 eV were 0.4 eV from measured ones on average, and anion vacancies' 0.6 eV; formation energies were 0.5 eV off for Schottky and Frenkel pairs, nearly all in halides, and a like calculation of neutral oxygen vacancies was 0.8 eV off."}}, "run_times": {"this_property": ["Our DFT code, r²SCAN single point (8 atoms, 5×5×5 k-mesh): 3 s on 4 vCPUs (Intel Xeon 6975P-C).", "Our DFT code, r²SCAN single point (8 atoms, 648 k-points): 11 s on 4 vCPUs (Intel Xeon).", "Our DFT code, r²SCAN single point with band energies, 3 runs (8 atoms): from 6 s (5×5×5 k-mesh, bands at 24 k-points) to 11 s (5×5×5 k-mesh, bands at 108 k-points) on 4 vCPUs (Intel Xeon), summing to 24 s.", "Our DFT code, HSE06 single point with band energies (8 atoms, 81 k-points, bands at 3 k-points): 16 s on 16 vCPUs (Intel Xeon).", "Our DFT code, r²SCAN DFPT Γ-point phonons, permittivity and Born charges with their ground state (8 atoms, 5×5×5 k-mesh, further k-points of its own for the field's response): 33 s on 4 vCPUs (Intel Xeon).", "pydefect, finite-size charge corrections, 7 runs: 2 to 3 s each on 4 vCPUs (AMD EPYC), summing to 16 s.", "Its runs, timed or not, include those on the perfect crystal, and any on an element, but not those behind its hull of competing phases."]}}